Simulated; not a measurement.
{"formula": "CoS6F2", "space_group": "P-1", "property": "dielectric response", "method": {"name": "r²SCAN+rVV10 finite displacements for the vibrations and the Born charges, by forces and Berry phases, and HSE06 perturbation theory for the electronic permittivity, at 0 K, in its magnetic order", "program": "dft", "known_error": "In our tests of this method on magnetic insulators in which HSE06 gave a value, most of them with a U, the electronic permittivity was typically 5% from the measured one (12 crystals, whose mean errors reached 10%), and the static one typically 7% (15, many measured at room temperature, whose mean errors reached 21%), but no tested crystal was made of layers or chains."}, "notes": ["Perturbation theory here doesn't take r²SCAN with spin, so the electronic permittivity is HSE06's, on the same structure.", "The indices and the reflectance, at normal incidence, hold well below the gap and above the vibrations, and the polarisability is by Clausius and Mossotti's relation. A single permittivity is a mean over directions, and the single index and the reflectance follow from the mean electronic permittivity. The principal indices are listed lowest first, and the birefringence is their spread.", "Tensors have x along a and y in the plane of a and b, and a Born tensor is that of the atom at its site's listed position, with a row for each direction of the field. An element's sites are numbered in the structure's order.", "The listed frequencies are harmonic, at Γ and transverse, with each degenerate set given once, and a negative one is imaginary. Stability away from Γ wasn't calculated.", "The remaining notes are on the crystal's structure and ground state.", "Without a U, the gap in r²SCAN+rVV10 of a compound with moments on an open d shell can be several times too narrow.", "r²SCAN+rVV10 can choose the wrong magnetic order, or give one to a crystal that really has none."], "caution": "Some of these results are doubtful; see the notes after them.", "values": {"static_permittivity": null, "electronic_permittivity": 4.4, "ionic_permittivity": null, "refractive_index": 2.1, "principal_refractive_indices": [1.922, 2.079, 2.279], "birefringence": 0.357, "reflectance_below_the_gap": 0.126, "electronic_polarisability_Å3_per_formula_unit": 20.4, "static_permittivity_tensor": null, "electronic_permittivity_tensor": [[3.69, 0, 0.01], [0, 4.47, -0.33], [0.01, -0.33, 5.04]], "born_charges_e": [{"site": "Co", "mean": 2.42, "tensor": [[2.56, -0.17, -0.27], [-0.22, 2.17, -0.36], [-0.47, -0.37, 2.52]]}, {"site": "S1", "mean": 0.04, "tensor": [[-0.03, 0.08, 0.06], [0, 0.2, -0.04], [-0.28, -0.13, -0.05]]}, {"site": "S2", "mean": 0.06, "tensor": [[0.29, 0.2, -0.1], [0.04, 0.14, 0.27], [0.17, 0.37, -0.24]]}, {"site": "S3", "mean": 0.23, "tensor": [[0.16, -0.25, -0.05], [-0.02, 0.07, 0.05], [-0.02, 0.06, 0.46]]}, {"site": "F", "mean": -1.54, "tensor": [[-1.71, 0.06, 0.23], [0.09, -1.5, -0.09], [0.36, -0.11, -1.42]]}], "infrared_active_frequencies_cm-1": [-38, 80, 105, 148, 196, 202, 234, 305, 343, 430, 451, 478], "permittivity_that_each_adds": null, "other_optical_frequencies_cm-1": [79, 119, 130, 164, 188, 206, 214, 303, 381, 409, 423, 491], "highest_polar_longitudinal_frequency_cm-1": 490}, "structure": {"cell": {"a": 3.601, "b": 6.89, "c": 6.711, "alpha": 76.96, "beta": 84.27, "gamma": 85}, "sites": [["Co", "1a", 0, 0, 0], ["S", "2i", -0.0569, 0.4287, 0.2415], ["S", "2i", 0.1494, 0.6975, 0.2652], ["S", "2i", 0.1692, 0.2311, 0.4815], ["F", "2i", 0.4511, 0.9333, 0.8449]], "relaxed_in": "r²SCAN+rVV10", "starting_structure": "a calculated one from the Alexandria database"}, "ground_state": {"method": "r²SCAN+rVV10", "program": "dft", "energy_above_hull_meV_per_atom": 199, "magnetic_order": "antiferromagnetic"}, "notes_on_the_results": {"notes": ["The static permittivity is too unsure to count as a result. A vibration at Γ is imaginary, at 38i cm⁻¹, so in r²SCAN+rVV10 the crystal would distort, unless zero-point motion or heat holds it. The ions' response holds only at a minimum. Moving the atoms along the vibration at 38i cm⁻¹ would lower the space group to P1. From the electrons and the real vibrations alone, the static permittivity would be principal values of 4.93, 5.41 and 7.71, with a mean of 6.02. That leaves out a polar vibration that came out imaginary or at zero, so a real crystal's value may be far higher for a field along that vibration's dipole.", "The lowest optical vibration's kinetic energy is 57% F and 42% Co, and the highest one's 100% S.", "Where the gap without exact exchange is narrow or closed, as it is here, HSE06's electronic permittivity can be far off.", "The structure's symmetry forbids piezoelectricity.", "For comparison, the crystal was relaxed again and calculated wholly in PBEsol, with a U of 3.32 eV on Co, without dispersion forces. Its volume there is 1.3% smaller. Its gap on the k-mesh is then 1.18 eV. That gives a mean electronic permittivity of 5.52 and a static one of 13.9, with the lowest vibration at 62 cm⁻¹. That relaxation, and any run in PBEsol with phonons or Berry phases, count in this record's times, but not in its values."]}, "run_times": {"this_property": ["r²SCAN+rVV10 finite-difference Γ-point phonons with their ground state, 2 runs (18 atoms, spin-polarised): 15 min (96 k-points) and 48 min (288 k-points) on 16 vCPUs (Intel Xeon).", "r²SCAN+rVV10 single point with Berry-phase polarisation, 28 runs (18 atoms, 150 k-points, spin-polarised): 38 s to 2.5 min each on 16 vCPUs (Intel Xeon), summing to 47 min.", "HSE06 single point (18 atoms, 36 k-points, spin-polarised): 75 s on 16 vCPUs (Intel Xeon).", "HSE06 DFPT permittivity and Born charges with their ground state (18 atoms, 36 k-points, further k-points of its own for the field's response, spin-polarised): 8.3 min on 32 vCPUs (Intel Xeon).", "PBEsol+U single point, 4 runs (18 atoms, spin-polarised): from 6 s (18 k-points, light settings) to 26 s (36 k-points) on 4 vCPUs (Intel Xeon), summing to 60 s.", "PBEsol+U search for the lowest filling of the orbitals, 2 runs (18 atoms, 8 k-points, spin-polarised, light settings): 19 to 54 s each on 4 vCPUs (Intel Xeon).", "PBEsol+U relaxation, 2 runs (18 atoms, spin-polarised): 31 s (140 k-points, 2 steps) and 44 s (36 k-points, 14 steps) on 16 vCPUs (Intel Xeon).", "PBEsol+U single point with band energies, 3 runs (18 atoms, 140 k-points, spin-polarised): from 19 s (bands at 15 k-points) to 55 s (bands at 74 k-points) on 16 vCPUs (Intel Xeon), summing to 1.8 min.", "PBEsol+U DFPT Γ-point phonons, permittivity and Born charges with their ground state (18 atoms, 80 k-points, 576-point k-mesh for the field's response in a reduced basis, spin-polarised): 28 min on 32 vCPUs (Intel Xeon).", "Together these used 50 vCPU-hours."]}}